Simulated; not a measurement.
{"formula": "Bi2ZnB2O7", "space_group": "Pba2", "property": "relaxed structure and ground state", "method": {"name": "r²SCAN", "program": "ABINIT 10.8.3", "in_general": "The crystal is relaxed with density functional theory in ABINIT, a plane-wave PAW code, using r²SCAN, a meta-GGA functional, with spin. DFT starts from a learned potential's guess (PET-MAD or PET-OMat) where that lies near the starting structure, and from the starting structure too where the guess goes far. A few collinear magnetic orders are tried wherever a moment survives, and the relaxation keeps the starting symmetry unless such an order lowers it. All this is at 0 K, for perfectly ordered crystals, without zero-point energy, spin–orbit coupling, a Hubbard U or long-range dispersion forces. ABINIT's PAW files are the JTH set, which was made with PBE.", "caveats": ["Spin–orbit coupling, which is left out, may narrow this gap. In our tests on 266 insulators with bismuth, pooled over methods from PBE and r²SCAN to hybrids and G₀W₀, it took 0.45 eV off the gap in the median, and up to 1.7.", "With this program's PAW files, the formation energies of some oxides, nitrides and fluorides lay 0.04 to 0.07 eV per atom from another program's in tests."]}, "structure": {"cell": {"a": 10.838, "b": 11.012, "c": 4.907}, "sites": [["Bi", "4c", 0.0156, 0.1868, 0], ["Bi", "4c", 0.1798, 0.5326, -0.0033], ["Zn", "4c", 0.2411, 0.2596, 0.508], ["B", "4c", 0.0149, 0.6271, 0.4545], ["B", "4c", 0.116, 0.9803, 0.4956], ["O", "2a", 0, 0, 0.6196], ["O", "2b", 0, 0.5, 0.3647], ["O", "4c", 0.0211, 0.6413, 0.7501], ["O", "4c", 0.0863, 0.2983, 0.3298], ["O", "4c", 0.1304, 0.6722, 0.3125], ["O", "4c", 0.1349, 0.0237, 0.2409], ["O", "4c", 0.1979, 0.9155, 0.6436], ["O", "4c", 0.1997, 0.1743, 0.8406]], "relaxed_in": "r²SCAN", "starting_structure": "a measured one from the Crystallography Open Database", "before_relaxation": {"space_group": "Pba2", "cell": {"a": 10.823, "b": 11.016, "c": 4.884}, "sites": [["Bi", "4c", 0.0155, 0.1881, 0], ["Bi", "4c", 0.1813, 0.5331, 0.002], ["Zn", "4c", 0.2403, 0.2593, 0.5101], ["B", "4c", 0.0143, 0.626, 0.4534], ["B", "4c", 0.1162, 0.9792, 0.4934], ["O", "2a", 0, 0, 0.6204], ["O", "2b", 0, 0.5, 0.3654], ["O", "4c", 0.0214, 0.6423, 0.7556], ["O", "4c", 0.0863, 0.3003, 0.3263], ["O", "4c", 0.1303, 0.672, 0.3135], ["O", "4c", 0.1362, 0.0229, 0.2442], ["O", "4c", 0.1957, 0.912, 0.6478], ["O", "4c", 0.1997, 0.1749, 0.8457]]}}, "values": {"volume_Å3_per_atom": 12.2, "density_g_per_cm3": 7.0, "formation_energy_eV_per_atom": -1.928, "band_gap_eV": 2.95, "least_direct_gap_eV": 3.14, "magnetic_order": "none"}, "measured": ["Measured at an unlisted temperature: a = 10.823 Å, b = 11.016 Å and c = 4.884 Å (Li et al., Crystal Growth & Design, 2009; COD 4509555). The relaxed volume is 0.6% larger. In the measured cell, the relaxed fractional coordinates put every atom within 0.05 Å of its measured place."], "notes_on_the_results": {"notes": ["Relaxed Bi₂ZnB₂O₇: space group Pba2, 48 atoms in the primitive cell, 12.20 Å³ per atom, 7.00 g/cm³", "Neighbours: Bi1 has 6 O at 2.15 to 2.78 Å [2 more O at 3.07 to 3.11 Å]. Bi2 has 6 O at 2.17 to 2.68 Å [2 more O at 3.14 to 3.22 Å]. Zn has 4 O (2 at 1.94, 1 at 1.95 and 1 at 1.96 Å) [ZnO₄ tetrahedron, angles 103 to 120°]. B1 has 4 O at 1.46 to 1.52 Å. B2 has 3 O (2 at 1.35 and 1 at 1.41 Å). O1 and O2 have 2 B at 1.41 to 1.48 Å (129 to 145° apart) and 2 Bi at 2.68 to 2.78 Å. O3 and O6 have 1 B at 1.35 to 1.46 Å and 2 Bi at 2.29 to 2.51 Å. O4 has 1 B at 1.50 Å, 1 Zn at 1.94 Å and 1 Bi at 2.17 Å. O5 has 1 B at 1.52 Å, 1 Zn at 1.95 Å (B–O–Zn 122°) and 2 Bi at 2.25 and 2.70 Å. O7 has 1 B at 1.35 Å, 1 Zn at 1.96 Å (B–O–Zn 120°) and 1 Bi at 2.53 Å. O8 has 1 Zn at 1.94 Å and 2 Bi at 2.15 and 2.17 Å. The shortest Bi–B distance is 3.05 Å, Bi–Zn 3.53 Å and Bi–Bi 3.71 Å.", "Formation energy: −1.928 eV per atom, from rhombohedral Bi (space group R-3m), hcp Zn (space group P6_3/mmc), α-rhombohedral B (space group R-3m) and O₂ molecules.", "Magnetism: no moments survive from a start with parallel spins.", "Band gap (r²SCAN): 2.95 eV, indirect, from Γ to the zone-boundary point k = (0, 0, 0.5). The least direct gap is 3.14 eV, at the zone-boundary point k = (0, 0, 0.5). Spin–orbit coupling, which is left out, may narrow this gap. In our tests on 266 insulators with bismuth, pooled over methods from PBE and r²SCAN to hybrids and G₀W₀, it took 0.45 eV off the gap in the median, and up to 1.7. Here k is in the reciprocal axes of the conventional cell."]}, "run_times": {"this_calculation": ["The learned potential PET-MAD, first guess at the structure, which DFT may not use (48 atoms): 22 s on 4 vCPUs (AMD EPYC).", "ABINIT, r²SCAN single point, 2 runs (48 atoms): 14 min (8 k-points, spin-polarised, light settings) and 23 min (32 k-points) on 16 vCPUs (AMD EPYC).", "The learned potential PET-OMat, finite-difference Hessian to precondition DFT's relaxation (48 atoms): 18 s on 4 vCPUs (AMD EPYC).", "ABINIT, r²SCAN relaxation (48 atoms, 8 k-points, 3 steps): 54 min on 16 vCPUs (AMD EPYC).", "ABINIT, r²SCAN single point with band energies (48 atoms, 16 k-points, bands at 70 k-points): 46 min on 16 vCPUs (AMD EPYC).", "Together these used 36 vCPU-hours."]}}